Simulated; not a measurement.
{"formula": "Cs2CeY2S6", "space_group": "C2/m", "property": "effective masses", "method": {"name": "r²SCAN+rVV10 without spin–orbit coupling or phonons, as the bare bands' conductivity masses, averaged over each edge's carriers at 300 K", "program": "The DFT code and BoltzTraP2 26.3.1"}, "notes": ["A carrier's mass is the harmonic mean over directions.", "The distance to the next band is the least at one k-point, among the states within 0.1 eV of the edge.", "A density-of-states mass gives the effective density of states at 300 K, and can lie under the conductivity mass where a band isn't parabolic.", "Values are capped at 50 mₑ. A heavier mass is only rough, and the interpolation's noise can make it far too light.", "Coordinates of k are in the reciprocal axes of the conventional cell.", "The remaining notes are on the crystal's structure and ground state.", "r²SCAN leaves the 4f electron of trivalent Ce at the Fermi level, which can make an insulator a metal. A partly filled 4f shell has several states in r²SCAN, and a calculation can end in one that is up to 0.1 eV per atom above the lowest.", "The gap in r²SCAN+rVV10 is typically 20 to 30% too narrow, by our tests."], "caution": "Some of these results are doubtful; see the notes after them.", "structure": {"cell": {"a": 6.973, "b": 12.089, "c": 8.49, "beta": 106.09}, "sites": [["Cs", "4g", 0, 0.1679, 0], ["Ce", "2c", 0, 0, 0.5], ["Y", "4h", 0, 0.3336, 0.5], ["S", "4i", 0.2704, 0, 0.3211], ["S", "8j", 0.2254, 0.1661, 0.6788]], "relaxed_in": "r²SCAN+rVV10", "starting_structure": "a calculated one from the Alexandria database"}, "values": {"electron_mass_mₑ": "over 50", "electron_masses_by_direction_mₑ": {"at 2° from the normal to the ab plane": "over 50", "across that direction": "over 50"}, "electron_density_of_states_mass_mₑ": 35, "effective_density_of_conduction_states_at_300_K_per_cm3": 5.1e+21, "conduction_bottom_at": "zone-boundary point k = (0.5, 0.5, −0.5)", "distance_to_the_next_conduction_band_eV": 0.16, "hole_mass_mₑ": 2.1, "hole_masses_by_direction_mₑ": {"at 11° from a": 1.2, "along b": 2.0, "at 11° from the normal to the ab plane": 6.5}, "hole_density_of_states_mass_mₑ": 6.7, "effective_density_of_valence_states_at_300_K_per_cm3": 4.4e+20, "valence_top_at": "Γ", "distance_to_the_next_valence_band_eV": 0.0}, "ground_state": {"method": "r²SCAN+rVV10", "program": "dft", "energy_above_hull_meV_per_atom": 17, "magnetic_order": "none"}, "notes_on_the_results": {"notes": ["The conduction band comes within 0.02 eV of its bottom at the zone-boundary point k = (0, 1, 0) too.", "Electrons, whose edge lies at the zone-boundary point k = (0.5, 0.5, −0.5): 44000 mₑ at 2° from the normal to the ab plane and 2300 across that direction, with a harmonic mean of 3400. Their band comes within 0.02 eV of that edge at the zone-boundary point k = (0, 1, 0), where the gap counts as direct. Their density-of-states mass, with all bands and valleys, is 34.7 mₑ. At the edge's own wavevector, the next band lies 0.16 eV higher. Among the states within 0.1 eV of the edge, that vertical distance is no smaller.", "The valence band comes within 0.02 eV of its top at the zone-boundary point k = (0, 1, 0) too.", "With spin–orbit coupling the conduction bottom is at Γ, so the electrons' masses may differ from these.", "The conduction band may be cerium's 4f, which r²SCAN misplaces.", "The remaining notes are on the crystal's structure and ground state.", "Its Ce comes out tetravalent, with no moment, which is doubtful in a compound without N, O, F or Cl: in our tests Ce was trivalent in all 30 such compounds that had a gap and a measured structure, though most of their formulas ask for that. So the real crystal, if it exists, may have moments on Ce, and then a narrower gap or none, whatever the method's usual error."], "on_the_method": {"known_error": "We have no test on bands as narrow as its electrons', whose masses depend strongly on the functional, and whose real carriers often hop as small polarons."}}, "run_times": {"this_property": ["r²SCAN+rVV10 single point with band energies, 5 runs (11 atoms, 30 k-points): from 10 s (bands at 55 k-points) to 21 s (bands at 320 k-points) on 16 vCPUs (AMD EPYC), summing to 84 s.", "r²SCAN+rVV10 single point with band energies (11 atoms, 30 k-points, bands at 9 k-points): 9 s on 4 vCPUs (AMD EPYC).", "BoltzTraP2, band interpolation and Boltzmann transport (11 atoms, 13 bands, 587 irreducible k-points): 48 s on 4 vCPUs (AMD EPYC).", "Together these used 26 vCPU-minutes."]}}